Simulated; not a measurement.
{"formula": "Mn3O2F4", "space_group": "Pmn2_1", "property": "Bader charges", "method": {"name": "r²SCAN+U (U = 1.7 eV on Mn), with Bader's analysis of the density", "program": "our DFT code", "known_error": "In our tests on over 100 crystals, our DFT code's and VASP's mean charges of an element differed by 0.01 e in the median, and by about 0.3 e at most, in perchlorates, where our DFT code's match a calculation with all the electrons."}, "notes": ["Sites are numbered by element in the order of the structure's list, and are given only where an element's atoms differ by 0.05 e or more.", "A Bader charge is not an oxidation state: in a salt it's usually smaller, and in an alloy it also counts how the atoms share the space.", "Our own script averages the atoms' charges, and gives any maximum of the density on a bond between two like atoms of a non-metal or metalloid to those atoms.", "The remaining notes are on the crystal's structure and ground state.", "In our tests on five chlorides and bromides, the gap in r²SCAN with a U was up to 1.5 eV too narrow. We have tested no fluoride, whose gap may be several eV too narrow.", "r²SCAN+U can choose the wrong magnetic order, or give one to a crystal that really has none."], "values": {"mean_charges_e": {"Mn": 1.83, "O": -1.15, "F": -0.79}, "charges_of_unlike_sites_e": {"Mn1": 1.71, "Mn2": 1.89}, "mean_basin_volumes_Å3": {"Mn": 8.8, "O": 13.4, "F": 12.8}}, "structure": {"cell": {"a": 9.683, "b": 4.693, "c": 4.591}, "sites": [["Mn", "2a", 0, 0.2449, 0], ["Mn", "4b", 0.1742, 0.7087, 0.4646], ["O", "4b", 0.1712, 0.4426, 0.1576], ["F", "2a", 0, 0.5085, 0.6491], ["F", "2a", 0, 0.8991, 0.2861], ["F", "4b", 0.1605, 0.0145, 0.7583]], "relaxed_in": "r²SCAN+U (U = 1.7 eV on Mn)", "starting_structure": "a calculated one from the Materials Project"}, "ground_state": {"method": "r²SCAN+U", "program": "our DFT code", "energy_above_hull_meV_per_atom": 44, "magnetic_order": "ferromagnetic"}, "notes_on_the_results": {"notes": ["The remaining notes are on the crystal's structure and ground state.", "Another structure of this formula, one from the Materials Project in space group P4_2/mnm, lies 14 meV per atom below the crystal."]}, "run_times": {"this_property": ["Our DFT code, r²SCAN+U single point with Bader charges (18 atoms, 180 k-points, spin-polarised): 58 s on 16 vCPUs (Intel Xeon)."]}}